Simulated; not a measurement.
{"formula": "NaLiCO3", "space_group": "P1", "property": "effective masses", "method": {"name": "r²SCAN without spin–orbit coupling or phonons, as the bare bands' conductivity masses, averaged over each edge's carriers at 300 K", "program": "The DFT code and BoltzTraP2 26.3.1", "known_error": "We have no test on bands as narrow as its holes', whose masses depend strongly on the functional, and whose real carriers often hop as small polarons, while in our tests the electrons' masses of 12 semiconductors were 8% off HSE06's."}, "notes": ["A carrier's mass is the harmonic mean over directions.", "The distance to the next band is the least at one k-point, among the states within 0.1 eV of the edge.", "Values are capped at 50 mₑ. A heavier mass is only rough, and the interpolation's noise can make it far too light.", "Coordinates of k are in the reciprocal axes of the conventional cell.", "The remaining notes are on the crystal's structure and ground state.", "The gap in r²SCAN is typically 20 to 30% too narrow, by our tests."], "values": {"electron_mass_mₑ": 0.78, "electron_masses_by_direction_mₑ": {"at 4° from a": 0.64, "across that direction": 0.88}, "electron_density_of_states_mass_mₑ": 0.75, "effective_density_of_conduction_states_at_300_K_per_cm3": 1.6e+19, "conduction_bottom_at": "Γ", "distance_to_the_next_conduction_band_eV": 0.41, "hole_mass_mₑ": 10, "hole_masses_by_direction_mₑ": {"at 18° from the normal to the ac plane": 6.5, "at 18° from c": 7.5, "normal to the bc plane": "over 50"}, "hole_density_of_states_mass_mₑ": 12, "effective_density_of_valence_states_at_300_K_per_cm3": 9.9e+20, "valence_top_at": "zone-boundary point k = (0.5, 0, 0)", "distance_to_the_next_valence_band_eV": 0.0}, "structure": {"cell": {"a": 3.28, "b": 14.233, "c": 14.248, "alpha": 60.1, "beta": 87.51, "gamma": 87.7}, "sites": [["Na", "1a", 0, 0, 0], ["Na", "1a", -0.0028, 0.0246, 0.6874], ["Na", "1a", 0.0163, 0.7044, 0.3612], ["Na", "1a", 0.0515, 0.6381, 0.0662], ["Na", "1a", 0.072, 0.6745, 0.6754], ["Na", "1a", 0.0747, 0.3142, 0.7146], ["Na", "1a", 0.1143, 0.3248, 0.3518], ["Na", "1a", 0.9572, 0.9942, 0.3861], ["Na", "1a", 0.9935, 0.3556, 0.0355], ["Li", "1a", 0.473, 0.1959, 0.2411], ["Li", "1a", 0.4904, 0.9235, 0.2281], ["Li", "1a", 0.5091, 0.2238, 0.9325], ["Li", "1a", 0.5074, 0.8663, 0.9154], ["Li", "1a", 0.5328, 0.8796, 0.6308], ["Li", "1a", 0.5483, 0.549, 0.584], ["Li", "1a", 0.548, 0.5714, 0.9091], ["Li", "1a", 0.5634, 0.553, 0.2842], ["Li", "1a", 0.6031, 0.268, 0.555], ["C", "1a", 0.0331, 0.7655, 0.8228], ["C", "1a", 0.068, 0.4608, 0.4772], ["C", "1a", 0.5176, 0.7951, 0.4723], ["C", "1a", 0.5227, 0.7809, 0.1427], ["C", "1a", 0.5287, 0.1102, 0.7995], ["C", "1a", 0.5251, 0.1155, 0.4754], ["C", "1a", 0.5451, 0.4476, 0.8085], ["C", "1a", 0.5481, 0.4386, 0.1551], ["C", "1a", 0.9897, 0.1171, 0.1272], ["O", "1a", 0.0251, 0.7958, 0.8943], ["O", "1a", 0.0236, 0.8368, 0.7212], ["O", "1a", 0.0508, 0.6639, 0.8519], ["O", "1a", 0.0469, 0.5316, 0.3757], ["O", "1a", 0.0592, 0.4911, 0.5489], ["O", "1a", 0.0979, 0.3589, 0.5078], ["O", "1a", 0.4277, 0.1097, 0.392], ["O", "1a", 0.4383, 0.3474, 0.1663], ["O", "1a", 0.4728, 0.8807, 0.3792], ["O", "1a", 0.4683, 0.0174, 0.8081], ["O", "1a", 0.4773, 0.7007, 0.4833], ["O", "1a", 0.4912, 0.1218, 0.8832], ["O", "1a", 0.5123, 0.44, 0.9024], ["O", "1a", 0.5107, 0.8671, 0.0491], ["O", "1a", 0.528, 0.6869, 0.1503], ["O", "1a", 0.5291, 0.7887, 0.2289], ["O", "1a", 0.5236, 0.03, 0.5692], ["O", "1a", 0.5425, 0.3616, 0.8002], ["O", "1a", 0.58, 0.5413, 0.7227], ["O", "1a", 0.5887, 0.5213, 0.0599], ["O", "1a", 0.6042, 0.8043, 0.5547], ["O", "1a", 0.616, 0.4464, 0.2392], ["O", "1a", 0.6278, 0.1916, 0.7066], ["O", "1a", 0.6234, 0.2067, 0.465], ["O", "1a", 0.9899, 0.1479, 0.1985], ["O", "1a", 0.9859, 0.0153, 0.1578], ["O", "1a", 0.9933, 0.189, 0.0257]], "relaxed_in": "r²SCAN", "starting_structure": "a measured one from the Crystallography Open Database"}, "ground_state": {"method": "r²SCAN", "program": "dft", "energy_above_hull_meV_per_atom": 0, "magnetic_order": "none"}, "notes_on_the_results": {"notes": ["The valence band comes within 0.02 eV of its top at Γ too.", "Holes, whose edge lies at the zone-boundary point k = (0.5, 0, 0): 6.52 mₑ at 18° from the normal to the ac plane, 7.47 at 18° from c and 180 normal to the bc plane, with a harmonic mean of 10.2. Their band comes within 0.02 eV of that edge at Γ, where the gap counts as direct. Their density-of-states mass, with all bands and valleys, is 11.6 mₑ. At the edge's own wavevector, the next band lies 0.12 eV lower. Among the states within 0.1 eV of the edge, that vertical distance falls to zero."]}, "run_times": {"this_property": ["r²SCAN single point with band energies, 6 runs (54 atoms, 24 k-points): from 27 s (bands at 20 k-points) to 5.1 min (bands at 320 k-points) on 16 vCPUs (AMD EPYC), summing to 15 min.", "BoltzTraP2, band interpolation and Boltzmann transport (54 atoms, 14 bands, 600 irreducible k-points): 27 s on 4 vCPUs (Intel Xeon).", "Together these used 4.2 vCPU-hours."]}}